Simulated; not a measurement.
{"formula": "Hg3O2(SO4)", "space_group": "P3_121", "property": "orbital make-up of the electronic states", "method": {"name": "r²SCAN+rVV10, with Löwdin's projections of the states", "program": "our DFT code", "known_error": "In our tests on 61 crystals, our DFT code and VASP agreed within 0.05 eV on a centre and 1 point on a share nine times in ten, but another choice of orbitals often changes a share by 10 to 60% of itself, and typically moves a centre by 0.1 eV, or by 0.3 for an early metal's d and 0.7 for a metal's p."}, "notes": ["Our DFT code projects the states on free atoms' orbitals, made orthogonal by Löwdin's method, and our own script averages over energy, so counts and shares are approximate.", "A shell's centre is the mean energy of the middle 80% of its filled states, over all its element's atoms, and its marks are the means around their 10% and 90% points. Its count includes its share of the bonds, so a formally empty shell has one too.", "What a shell has below the lowest energy that is counted, as in the 2s bands of N, O and F, is left out, so its count can be short.", "Energies are from the valence-band top, and states are counted down to −12 eV, or −17 for Hg 5d. A shell may have gaps between its marks, so its centre is a mean and needn't be a level. Weight in a distant band can pull a mark far out, and the centre too.", "The shares of the highest filled and the lowest empty state are means over any states that are degenerate with them. Those within 0.3 eV can differ, since a flatter band nearby can outweigh that state.", "These states are calculated without spin–orbit coupling, which would split Hg 5d."], "caution": "Some of these results are doubtful; see the notes after them.", "values": {"filled_shells": {"Hg 5d": {"electrons_per_atom": 9.8, "centre_eV": -4.95, "lower_mark_eV": -6.5, "upper_mark_eV": -2.8}, "S 3p": {"electrons_per_atom": 1.2, "centre_eV": -6.41, "lower_mark_eV": -7.2, "upper_mark_eV": -3.6}, "O 2p": {"electrons_per_atom": 5.0, "centre_eV": -3.17, "lower_mark_eV": -7.1, "upper_mark_eV": -0.6}}, "shares_within_0.3_eV_of_the_valence_band_top_percent": {"O 2p": 75, "Hg 5d": 18, "the rest": 7}, "shares_within_0.3_eV_of_the_conduction_band_bottom_percent": {"O 2p": 14, "Hg 5d": 8, "the rest": 78}, "shares_of_the_highest_filled_state_percent": {"O 2p": 76, "Hg 5d": 18, "the rest": 6}, "shares_of_the_lowest_empty_state_percent": {"O 2p": 12, "Hg 5d": 9, "the rest": 79}}, "structure": {"cell": {"a": 7.06, "c": 10.008}, "sites": [["Hg", "3a", 0.2933, 0, "1/3"], ["Hg", "6c", 0.1916, 0.6843, 0.0173], ["S", "3a", 0.7711, 0, "1/3"], ["O", "6c", 0.0302, 0.1912, 0.9281], ["O", "6c", 0.1129, 0.7036, 0.7657], ["O", "6c", 0.1507, 0.6725, 0.285]], "relaxed_in": "r²SCAN+rVV10", "starting_structure": "a calculated one from the Materials Project"}, "ground_state": {"method": "r²SCAN+rVV10", "program": "our DFT code", "energy_above_hull_meV_per_atom": 0, "magnetic_order": "none"}, "notes_on_the_results": {"notes": ["The rest of the states lies in shells that aren't named, such as most elements' outer s, or in no orbital, as between the atoms. At the conduction-band bottom it is so large that the named shells are a poor description. Most metals' empty p shells aren't projected on, so their neighbours' counts and shares take in part of that weight.", "The remaining notes are on the crystal's structure and ground state.", "At its size, the gap in r²SCAN+rVV10 is typically 20 to 40% too narrow, by our tests, and can be under half the real one."]}, "run_times": {"this_property": ["Our DFT code, r²SCAN+rVV10 single point with density of states (30 atoms, 48 k-points, 486-point k-mesh for the density of states): 84 s on 16 vCPUs (AMD EPYC)."]}}